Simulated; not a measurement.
{"formula": "Li(NH3)I", "space_group": "Cmc2_1", "property": "Seebeck coefficient against doping and temperature", "of": {"carriers": "electrons"}, "method": {"name": "Boltzmann equation at a constant relaxation time, on r²SCAN's bands with spin–orbit coupling and without rVV10", "program": "The DFT code and BoltzTraP2 26.3.1", "known_error": "In our only tests with gaps over 1 eV in r²SCAN, on three oxides and TiCoSb, whose gaps reach 2.2 eV, it fell short of all 14 measured coefficients, typically by a third."}, "notes": ["BoltzTraP2 interpolated the bands from 179 k-points that symmetry leaves distinct, and misses further points near the edges by about 1 meV.", "Each mass is that of one parabolic band with as many electrons and the same conductivity or Seebeck coefficient.", "The values without an axis are for grains of all orientations side by side.", "While one sign of carrier conducts, the coefficient depends on how the relaxation time changes with energy, and not on its length. The second set of values has scattering in proportion to the density of states, which in doped crystals missed measurements by more, nearly always falling short, and sometimes had the wrong sign.", "The highest power factor is sought among the dopings of 10¹⁷ to 10²¹ per cm³ that give the coefficient the carriers' own sign, and leave the Fermi level within 0.5 eV of the gap.", "Doping only moves the Fermi level in the static crystal's bands, which is crude at 10²¹ per cm³. Phonon drag and polarons are left out, and whether the crystal can be so doped or so heated isn't calculated.", "The remaining notes are on the crystal's structure and ground state.", "The gap in r²SCAN+rVV10 is typically 20 to 30% too narrow, by our tests.", "With spin–orbit coupling a gap in r²SCAN+rVV10 is usually too narrow, so it needn't be nearer the real one than the gap without."], "caution": "Some of these results are doubtful; see the notes after them.", "structure": {"cell": {"a": 4.523, "b": 14.207, "c": 5.894}, "sites": [["Li", "4a", 0, 0.1739, 0], ["N", "4a", 0, 0.0726, 0.235], ["H", "4a", 0, 0.1023, 0.3921], ["H", "8b", 0.179, 0.0292, 0.2305], ["I", "4a", 0, 0.3468, 0.2243]], "relaxed_in": "r²SCAN+rVV10", "starting_structure": "a calculated one from the Materials Project"}, "values": {"net_doping_per_cm3": [1e+18, 1e+19, 1e+20, 1e+21], "seebeck_coefficient_microvolt_per_K": {"300 K": [-373, -186, -55, null], "600 K": [-464, -270, -104, null], "900 K": [-518, -322, -143, null]}, "seebeck_coefficient_with_scattering_by_density_of_states_microvolt_per_K": {"300 K": [-323, -144, -33, null], "600 K": [-413, -221, -67, null], "900 K": [-465, -270, -97, null]}, "seebeck_coefficient_by_axis_microvolt_per_K": {"a": {"300 K": [-373, -185, -55, null], "600 K": [-463, -269, -104, null], "900 K": [-517, -321, -143, null]}, "b": {"300 K": [-374, -186, -56, null], "600 K": [-464, -270, -105, null], "900 K": [-518, -322, -144, null]}, "c": {"300 K": [-373, -186, -55, null], "600 K": [-464, -269, -104, null], "900 K": [-517, -321, -143, null]}}, "conductivity_over_relaxation_time_1e18_per_ohm_m_s": {"300 K": [0.07, 0.7, 6.4, null], "600 K": [0.067, 0.67, 6.3, null], "900 K": [0.065, 0.64, 6.1, null]}, "conductivity_over_relaxation_time_by_axis_1e18_per_ohm_m_s": {"a": {"300 K": [0.065, 0.65, 5.9, null], "600 K": [0.062, 0.62, 5.8, null], "900 K": [0.06, 0.59, 5.6, null]}, "b": {"300 K": [0.077, 0.77, 7.2, null], "600 K": [0.075, 0.74, 7.0, null], "900 K": [0.072, 0.71, 6.8, null]}, "c": {"300 K": [0.068, 0.67, 6.3, null], "600 K": [0.065, 0.65, 6.1, null], "900 K": [0.063, 0.62, 5.9, null]}}, "fermi_level_above_the_conduction_band_bottom_eV": {"300 K": [-0.05, 0.03, 0.19, null], "600 K": [-0.15, -0.02, 0.17, null], "900 K": [-0.27, -0.09, 0.15, null]}, "conductivity_mass_in_electron_masses": {"300 K": [0.4, 0.41, 0.44, null], "600 K": [0.42, 0.42, 0.45, null], "900 K": [0.44, 0.44, 0.46, null]}, "seebeck_mass_in_electron_masses": {"300 K": [0.39, 0.39, 0.4, null], "600 K": [0.4, 0.4, 0.41, null], "900 K": [0.4, 0.4, 0.41, null]}, "highest_power_factor_over_relaxation_time_1e10_W_per_m_K2_s": {"300 K": 2.6, "600 K": 7.1, "900 K": 13}, "doping_at_that_power_factor_per_cm3": {"300 K": 2e+19, "600 K": 6e+19, "900 K": 1e+20}, "seebeck_coefficient_at_that_power_factor_microvolt_per_K": {"300 K": -129, "600 K": -134, "900 K": -138}, "gap_of_these_bands_eV": 4.49}, "ground_state": {"method": "r²SCAN+rVV10", "program": "dft", "energy_above_hull_meV_per_atom": 0, "magnetic_order": "none"}, "notes_on_the_results": {"notes": ["The bands have a gap of 4.49 eV, against a gap of 4.78 eV without spin–orbit coupling.", "Within 0.3 eV of their bottom, the conduction bands have minima at Γ (one valley).", "A null Seebeck coefficient at one doping is where the Fermi level would lie over 0.5 eV beyond the gap, which wasn't calculated.", "The remaining notes are on the crystal's structure and ground state.", "The crystal's relaxation began in space group P2_1 with 12 atoms in the primitive cell, and ended within 0.03 Å of the higher symmetry of space group Cmc2_1."]}, "run_times": {"this_property": ["r²SCAN single point, 2 runs (12 atoms): 11 s (54 k-points) and 39 s (200 k-points) on 4 vCPUs.", "r²SCAN single point with band energies (12 atoms, 54 k-points, bands at 120 k-points): 8 s on 16 vCPUs (AMD EPYC).", "r²SCAN single point with band energies (12 atoms, 54 k-points, bands at 5 k-points): 22 s on 4 vCPUs (Intel Xeon).", "r²SCAN+SOC single point with band energies, 3 runs (12 atoms, 54 k-points): from 20 s (bands at 46 k-points) to 30 s (bands at 94 k-points) on 16 vCPUs (Intel Xeon), summing to 73 s.", "BoltzTraP2, band interpolation and Boltzmann transport (12 atoms, 14 bands, 179 irreducible k-points): 6 s on 4 vCPUs (AMD EPYC).", "BoltzTraP2, band interpolation and search for valleys (12 atoms, 14 bands, 179 irreducible k-points): 3 s on 4 vCPUs (AMD EPYC).", "Together these used 27 vCPU-minutes."]}}